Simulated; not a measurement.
{"formula": "LaS", "space_group": "Fm-3m", "property": "the optical frequencies, with the atoms that move in each", "method": {"name": "lattice dynamics at Γ, starting from the crystal as relaxed in r²SCAN+D4", "program": "our DFT code", "run_in": "r²SCAN+D4", "as_run": ["Our DFT code calculated the vibrations at Γ from displacements in r²SCAN+D4, for the relaxed crystal."], "in_general": "The harmonic frequencies at the zone centre of the primitive cell are calculated in the ground state's own method and magnetic order, for a metal or an insulator. They leave out the longitudinal shift, anharmonicity and the rest of the zone, so they can't show that a crystal is stable. Against 15 or more crystals' measurements, r²SCAN's and HSE06's highest frequency was typically 2 or 3% off, more if soft. Our DFT code gives the force constants, or VASP the forces on displaced atoms, from which our own scripts take them. The scripts impose the crystal's symmetry and the acoustic sum rule, and find the modes."}, "notes": ["Our DFT code calculated the vibrations at Γ from displacements in r²SCAN+D4, for the relaxed crystal."], "values": {"lowest_optical_vibration_at_Γ_in_cm⁻¹": 262, "highest_vibration_at_Γ_without_the_longitudinal_shift_in_cm⁻¹": 262}, "structure": {"cell": {"a": 5.87}, "sites": [["La", "4a", 0, 0, 0], ["S", "4b", 0.5, 0.5, 0.5]], "relaxed_in": "r²SCAN+D4", "starting_structure": "a measured one from the Crystallography Open Database"}, "notes_on_the_results": {"notes": ["Optical vibrations at Γ in cm⁻¹: 262 (×3). Its kinetic energy is 81% S and 19% La.", "Each element's frequency in cm⁻¹, if one of its atoms moved in every primitive cell, all in step, with the other atoms held, as a root mean square over sites and directions: La 114 and S 236. The root mean square of all the frequencies at Γ, with the three acoustic ones as zero, is 185 cm⁻¹."]}, "run_times": {"this_calculation": ["Our DFT code, r²SCAN+D4 finite-difference Γ-point phonons with their ground state (2 atoms, 16×16×16 k-mesh): 8 s on 16 vCPUs (Intel Xeon)."]}}